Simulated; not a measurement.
{"material": "amorphous C₆₃Si₃₂H₅ at 2.841 g/cm³", "nominal_atomic_percent": {"C": 63.0, "H": 5.0, "Si": 32.0}, "how_its_cells_were_made": "Learned potentials (NEPs) cooled 6 melts of about 104 atoms (starting temperature 4000 K) at 8.8 to 140 K/ps, at the stated density. Of several coolings of each, the amorphous one of lowest energy was annealed by the learned potential PET-MAD. The amorphous ones were 2 from NEP89 and 4 from the NEP fitted to PBEsol. VASP, in r²SCAN+rVV10 without spin, then relaxed each glass's atoms at 0 K. Springs hindered gas molecules from forming while it was hot. The density is an input. So fast a quench leaves far more dangling bonds than a real film has, and the composition may really crystallise or unmix.", "cell": "Number 3 of 6. One cell's values scatter about the glass's.", "atoms_in_the_cell": {"C": 65, "H": 6, "Si": 33}, "structure": {"method": "A learned potential's quench, last relaxed in r²SCAN+rVV10 by our DFT code.", "cubic_cell_side_angstrom": 10.005, "positions_angstrom": {"C": [[10.0, 8.91, 4.3], [6.18, 7.36, 3.24], [5.65, 4.22, 2.05], [7.94, 4.2, 0.25], [2.12, 1.99, 7.42], [2.99, 2.89, 2.34], [7.75, 8.58, 1.21], [7.39, 9.71, 6.79], [6.32, 4.89, 7.75], [2.89, 6.3, 1.39], [0.47, 6.2, 4.42], [3.99, 5.93, 2.11], [1.31, 7.68, 6.19], [0.67, 2.1, 1.26], [6.83, 1.59, 0.26], [4.02, 9.99, 6.38], [6.59, 7.11, 6.03], [1.66, 5.66, 3.51], [1.06, 4.35, 8.92], [1.77, 6.64, 2.31], [9.15, 0.56, 2.28], [0.12, 3.22, 2.15], [0.48, 7.67, 0.46], [5.9, 2.31, 6.25], [5.27, 6.91, 5.47], [4.04, 6.13, 3.55], [5.62, 6.23, 0.33], [5.22, 6.72, 4.08], [3.83, 1.69, 9.61], [8.26, 4.9, 3.68], [4.22, 2.46, 3.01], [0.83, 1.22, 7.14], [5.85, 0.83, 4.06], [2.41, 9.15, 8.47], [0.71, 0.77, 2.13], [0.07, 8.07, 7.04], [9.53, 6.72, 7.76], [2.01, 9.97, 1.47], [9.12, 9.94, 9.17], [4.8, 9.06, 0.98], [9.32, 5.44, 6.78], [8.27, 3.32, 9.14], [2.95, 6.69, 9.97], [7.3, 2.23, 8.92], [7.29, 7.95, 3.83], [4.09, 6.81, 6.34], [9.51, 2.04, 6.96], [0.92, 7.72, 4.7], [9.28, 5.94, 3.56], [8.23, 7.0, 8.58], [7.48, 4.39, 4.67], [4.23, 3.07, 9.03], [9.37, 6.28, 2.21], [2.97, 5.83, 5.9], [5.25, 3.33, 3.16], [5.16, 5.36, 1.49], [0.51, 6.94, 1.63], [1.0, 3.81, 5.19], [4.42, 1.03, 3.5], [3.37, 4.52, 6.69], [0.54, 5.36, 5.74], [4.36, 6.57, 9.37], [2.9, 5.9, 4.36], [7.58, 7.66, 5.14], [1.65, 6.22, 6.52]], "H": [[0.91, 4.12, 9.97], [6.46, 0.22, 3.39], [1.03, 0.7, 6.17], [4.51, 3.75, 9.84], [0.02, 1.9, 0.4], [3.26, 3.8, 1.77]], "Si": [[7.45, 5.34, 6.3], [9.56, 3.75, 7.9], [2.58, 3.58, 8.21], [5.85, 3.08, 7.86], [3.18, 0.93, 4.94], [3.31, 0.73, 8.04], [9.74, 2.39, 5.11], [5.84, 0.52, 5.92], [0.58, 9.6, 8.13], [8.18, 0.34, 0.72], [5.26, 0.6, 0.02], [6.93, 3.08, 1.44], [8.81, 8.79, 5.83], [2.61, 3.0, 5.87], [8.65, 2.25, 3.01], [4.96, 8.45, 9.09], [1.48, 3.79, 3.3], [8.2, 0.98, 7.85], [8.63, 8.86, 2.89], [8.85, 8.17, 9.83], [0.94, 0.59, 4.04], [3.07, 8.42, 6.8], [6.12, 7.79, 1.43], [2.47, 1.74, 0.94], [7.1, 5.6, 9.3], [2.47, 7.88, 3.59], [1.27, 6.14, 8.55], [8.88, 4.59, 1.79], [6.88, 8.08, 7.69], [2.11, 8.52, 0.17], [6.37, 2.77, 4.55], [3.65, 9.6, 2.41], [4.61, 5.61, 7.68]]}}, "density": {"method": "It's an input.", "g_per_cm3": 2.84}, "pressure": {"method": "The static pressure at that density, in r²SCAN+rVV10 by our DFT code.", "known_error": "It was within 1.5 GPa of VASP's in 19 films. It depends on the quench, and isn't a prediction of a deposited film's stress.", "gpa": 0.4}, "thermal_conductivity": {"method": "Calculated by the harmonic theory of Allen and Feldman, in r²SCAN+rVV10 without spin, by our plane-wave PAW DFT code. That relaxed the cell's atoms again at its volume, to 0.003 eV/Å, and found its force constants by perturbation theory, at 500 eV and the k-point (¼, ¼, ¼). They were interpolated to 4×4×4 wavevectors. The long-ranged forces of the Born charges are left out in this cell, where the filled and empty levels at that k-point, which may be a defect's, lie within 0.5 eV, and the levels there are smeared by 0.05 eV. A mode's diffusivity sums its couplings to the others by the heat flux, and we gave that sum's delta function a Gaussian's standard deviation of 2 meV, which is four spacings of the lower half of the modes. The modes have Bose–Einstein statistics, and the structure is frozen at every temperature. Anharmonicity, the long free paths of sound waves, any electrons' heat and a film's interfaces are left out.", "known_error": "It failed its check, and can read far too low. For 17 films of silicon nitride, silicon and carbon at room temperature, it gave a median 0.7 of the measured value, and 0.4 to 1.0 for eight in ten. It told them apart no better than one constant does. Hydrogenated silicon came out at a third of the measured value, and a bulk diamond-like carbon at under a tenth. Three carbon films read 0.8 to 1.5 at room temperature, and 0.4 to 0.9 at 100 K.", "cautions": ["Some of these results are doubtful; see the notes after them."], "at_300_k_w_per_m_k": 1.21, "along_x_y_and_z_at_300_k_w_per_m_k": [1.27, 1.17, 1.21], "by_temperature_w_per_m_k": {"100 K": 0.465, "150 K": 0.748, "200 K": 0.958, "250 K": 1.11, "300 K": 1.21, "400 K": 1.35, "500 K": 1.43, "600 K": 1.47}, "notes_on_the_results": {"cautions": ["In this cell, halving or doubling the Gaussian changes the value at 300 K by 11%.", "In this cell, halving or doubling the Gaussian changes the value at 100 K by 27%."]}}, "run_times": ["r²SCAN+rVV10 relaxation, perturbation theory and Allen–Feldman sums in our DFT code (104 atoms): 331 s on 16 vCPUs (AMD EPYC)."]}